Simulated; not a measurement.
{"compound": "Co(thd)2", "formula": "C22H38CoO4", "g_per_mol": 425.5, "ligands_with_charges_guessed_from_their_bond_lengths": {"thd": "CC(C)(C)C(=O)C=C([O-])C(C)(C)C, bound by 2 O"}, "crystal": "The start is a measured structure (at 293 K, F. Albert Cotton et al., 2003, doi:10.1021/ic034167f; COD 4313910). As it's used here, it's in I4_1/a and is made of molecules, with 2 C22H38CoO4 in a primitive cell.", "method": "Plane-wave PAW DFT in VASP 6.6.1, at 520 eV, without spin–orbit coupling. rev-vdW-DF2 relaxed the crystal, with its cell and in its starting symmetry unless a mode at Γ proved clearly unstable, and the free molecule. r²SCAN-D4, r²SCAN+rVV10 and, in all but the dearest crystals, PBE0-D4 are single points on those structures. The compound is taken to stay this crystal and to evaporate whole: melting, other crystal forms, the loss of a ligand and decomposition weren't calculated, so a value doesn't show that it can be sublimed. Each molecule is in a cube that keeps it over 9 Å from its images, with a dipole correction. The crystal's k-mesh is 2×2×2 for its energies, in a primitive cell of 10.4×10.4×13.1 Å, and repeats over at least 10.5 Å for its relaxation. PBE0's exact exchange is cut off at 7 Å in both phases. No larger or smaller molecule was tried in the vapour. Every method shares rev-vdW-DF2's harmonic vibrations. The crystal has no thermal expansion or disorder, which overstates the entropy of sublimation and the pressure. The gas is ideal, with one conformer and any mirror image. Above its melting point the real pressure is the liquid's, which is lower. The vibrations come from finite differences, of 0.015 Å in the gas and 0.015 Å in the crystal, in a cell of 130 atoms at one k-point, with Phonopy and no dipole–dipole correction. Imaginary modes count as real, and none as under 8 cm⁻¹. By our own approximation, each group that can turn has a weak further spring, so that its entropy tends to a free rotor's and doesn't grow without limit.", "known_errors": ["In a check against measurements, rev-vdW-DF2 met our marks for enthalpies and temperatures, but missed our mark for changes between like compounds. They're mostly halides, carbonyls, cyclopentadienyls and β-diketonates, with no amide or alkoxide. Some vibrations, single points and gases' shapes were redone after its first scores.", "On 69 measured crystals the enthalpy's mean error was 13% in rev-vdW-DF2, 13% in r²SCAN-D4, 19% in r²SCAN+rVV10 and 11% in PBE0-D4, with biases of +8%, +3%, +17% and +3%. Part of that is the measurements', as two of one compound differ by 13% on average, in the 39 that have several. In rev-vdW-DF2 the change between 92 like pairs was off by 14 kJ/mol (81% of its mean size), with the right sign in 40 of the 53 changes of 10 kJ/mol or more.", "On 29, the kelvins at which a measured pressure is reached were off by 8%, 12%, 8% and 12%, in that order of methods, and the pressures by a mean 1.0, 1.6, 1.0 and 1.7 powers of ten. For the 16 metal-organics, hypothetical packings included, log10 of the calculated pressure over the measured one averaged +1.2, +1.9, +0.1 and +2.4, and 9 M(acac)3's entropies of sublimation were 12 to 20% too high, which r²SCAN+rVV10's high enthalpies offset.", "Hypothetical packings were off by 24% in 25 enthalpies and 15% in 6 temperatures, in rev-vdW-DF2. The worst temperature, ZrBr4's, was off by -44%.", "A second DFT program, our DFT code, repeated 44 early crystals' static energies on the same structures. It differed by a mean 1.5% in r²SCAN+rVV10, but was always lower in rev-vdW-DF2: by 4 to 7% for compounds with carbon, and by up to 18% for halides.", "In small crystals, 680 eV (six tested) or finer grids (five) moved the static energies by 0.6% at most. Another 3 Å on the least vacuum and the mesh's least repeat (eleven) moved them by up to 0.3%, or 2% in SbI3. A larger cell for the vibrations moved six crystals' entropies by up to 1.6%, and their lowest optical modes by up to 7%, but in 39 whose first cell had forces of over 0.04 eV/Å it moved the entropy by up to 6%, and in 17 of those a low mode by 10 to 58%. ", "For a random 30 early molecules of over 35 atoms, a longer search of the gas's shapes, from another seed, gained at most 0.6 kJ/mol (0.3% of the static energy). "], "spin": {"net_unpaired_electrons": "3", "about": "The lowest that was found in r²SCAN, for the molecule in its starting shape. It's held in both phases, with the crystal's molecules parallel.", "others_in_kJ_per_mol_above_it": {"1": 87, "5": 267}}, "sublimation": [{"change": "Co(thd)2, crystal → Co(thd)2, gas", "static_energy_kJ_per_mol": {"rev-vdW-DF2": 142.5, "r²SCAN-D4": 123.9, "r²SCAN+rVV10": 145.1, "PBE0-D4": 116.8, "range": "28.3 kJ/mol, 21% of their mean size"}, "enthalpy_at_298_K_kJ_per_mol": {"rev-vdW-DF2": 140.6, "r²SCAN-D4": 122.0, "r²SCAN+rVV10": 143.2, "PBE0-D4": 114.9, "range": "28.3 kJ/mol, 22% of their mean size"}, "entropy_at_298_K_and_1_bar_J_per_mol_K": 250, "zero_point_change_kJ_per_mol": 0.0}], "vapour_pressure_over_the_crystal": {"°C": [25, 150, 200, 250], "log10_Pa": {"r²SCAN-D4": [-3.3, 3.0, 4.5, 5.8], "r²SCAN+rVV10": [-7.0, 0.3, 2.2, 3.7], "PBE0-D4": [-2.0, 3.8, 5.3, 6.5]}, "K_at_which_it_is_133_Pa_(1_Torr)": {"rev-vdW-DF2": 463, "r²SCAN-D4": 400, "r²SCAN+rVV10": 472, "PBE0-D4": 377, "range": "95 K, 22% of their mean size"}}, "parts_of_the_first_static_energy_kJ_per_mol": {"parting_the_rigid_molecules_in_rev-vdW-DF2": 155.4, "their_relaxing_in_the_gas_in_rev-vdW-DF2": -12.9, "the_D4_term_of_r²SCAN-D4": 91.9, "the_D4_term_of_PBE0-D4": 146.6}, "in_rev-vdW-DF2": {"mean_bonds_Å": {"measured": {"Co–O": 1.931}, "relaxed_crystal": {"Co–O": 1.915}, "gas": {"Co–O": 1.91}}, "crystal": {"density_g_per_cm3": 1.212, "short_contacts_between_molecules_Å": {"C···H": 2.68, "O···H": 2.63, "H···H": 2.37, "Co···C": 3.7}, "lowest_optical_modes_at_Γ_cm-1": "29 29 37 37 39 39 46 49 49 49 49 52", "space_group": "I4_1/a", "hall_symbol": "I 4bw -1bw", "cell_Å_and_degrees": [10.368, 10.368, 21.686, 90.0, 90.0, 90.0], "fractional_sites": "Co 0.5000 0.0000 0.7500; O 0.9449 0.3726 0.3082; C 0.0000 0.5000 0.3962; C 0.9537 0.3879 0.3671; C 0.8859 0.1544 0.3668; C 0.7735 0.3169 0.4338; C 0.9999 0.2435 0.4590; C 0.9045 0.2751 0.4068; H 0.0000 0.5000 0.4464; H 0.8156 0.1716 0.3297; H 0.9774 0.1243 0.3451; H 0.8508 0.0743 0.3958; H 0.7069 0.3450 0.3966; H 0.7293 0.2369 0.4599; H 0.7836 0.3994 0.4655; H 0.9638 0.1600 0.4854; H 0.0957 0.2187 0.4404; H 0.0117 0.3239 0.4917"}, "gas": {"Co(thd)2": {"search": "The learned potential OrbMol-v2 relaxed 56 shaken starts, with any groups turned, and no other isomer tried. DFT relaxed the shape that it has in the crystal's start, and the potential's lowest. The second ended lower, by 10.3 kJ/mol.", "ligand_atoms_at_bonding_distance": "Co has 4 O", "dipole_D_in_r²SCAN": 0.01, "symmetry_within_0.3_Å": {"symmetry_number": 4}, "lowest_modes_cm-1": "14 18 18 26 26 29 29 77 90 90 98 121", "structure_Å": "Co 0.000 0.000 0.000; O -0.439 0.393 1.817; O -1.038 -1.594 -0.166; O -0.385 1.378 -1.265; O 1.862 -0.177 -0.386; C -1.860 -1.513 2.078; C 1.860 1.513 -2.078; C -1.226 -0.341 2.531; C -1.751 -2.080 0.795; C 0.505 1.891 -2.048; C 2.472 0.530 -1.278; C -2.360 -0.691 4.811; C -2.011 1.603 3.864; C -0.039 0.238 4.635; C -3.414 -3.047 -0.777; C -1.442 -4.411 -0.005; C -3.343 -3.948 1.561; C -0.639 4.095 -2.088; C -1.165 2.352 -3.827; C 1.010 3.594 -3.907; C 4.618 0.457 -0.031; C 4.693 1.045 -2.466; C 4.092 -1.287 -1.771; C -1.426 0.179 3.963; C -2.497 -3.371 0.421; C -0.046 2.985 -2.977; C 3.969 0.206 -1.407; H -2.495 -2.030 2.788; H 2.495 2.030 -2.788; H -3.373 -0.746 4.382; H -1.973 -1.715 4.929; H -2.450 -0.251 5.817; H -3.005 1.587 3.389; H -2.119 2.034 4.872; H -1.353 2.252 3.270; H -0.133 0.659 5.649; H 0.399 -0.769 4.720; H 0.648 0.867 4.053; H -4.180 -2.306 -0.497; H -3.928 -3.962 -1.111; H -2.830 -2.642 -1.615; H -1.942 -5.336 -0.334; H -0.829 -4.027 -0.832; H -0.775 -4.662 0.835; H -2.727 -4.215 2.434; H -4.127 -3.246 1.886; H -3.842 -4.866 1.212; H 0.143 4.566 -1.471; H -1.095 4.876 -2.718; H -1.409 3.688 -1.418; H -1.624 3.119 -4.471; H -1.943 1.918 -3.185; H -0.765 1.556 -4.475; H 1.823 4.078 -3.343; H 0.537 4.364 -4.535; H 1.449 2.840 -4.579; H 4.125 -0.143 0.747; H 4.546 1.519 0.251; H 5.685 0.183 -0.066; H 5.755 0.753 -2.494; H 4.650 2.121 -2.237; H 4.277 0.883 -3.472; H 3.637 -1.491 -2.753; H 3.591 -1.913 -1.020; H 5.155 -1.573 -1.819"}}}, "doubts": ["Some of these results are doubtful; see the notes after them."], "notes_on_the_results": {"doubts": ["Free Co(thd)2 has 1 mode under 15 cm⁻¹ in size. Unless it's only a group's turning, such a mode swings too far in the harmonic model, and each may overstate the pressure two to four times."]}, "run_times": ["r²SCAN single point on a molecule, to choose its spin, in VASP, 3 runs (65 atoms): 206 to 599 s each on 16 vCPUs (AMD EPYC).", "rev-vdW-DF2 relaxation of a crystal and its cell in VASP (130 atoms): 681 s on 16 vCPUs (AMD EPYC).", "rev-vdW-DF2 force constants of a crystal by finite differences in VASP (130 atoms): 8,398 s on 16 vCPUs (AMD EPYC).", "phonons and free energies from the force constants, in Phonopy (130 atoms): 5 s on 4 vCPUs (Intel Xeon).", "single points on a crystal, up to r²SCAN+rVV10, in VASP (130 atoms): 4,778 s on 16 vCPUs (AMD EPYC).", "single points in VASP, with no result as it passed its time limit: 54,004 s on 32 vCPUs (Intel Xeon).", "single points on a crystal, up to PBE0, in VASP (130 atoms): 46,085 s on 60 vCPUs (Intel Xeon).", "rev-vdW-DF2 single point on a molecule in its crystal's shape, in VASP (65 atoms): 3,563 s on 16 vCPUs (AMD EPYC).", "a search of a molecule's shapes, with the learned potential OrbMol-v2 (65 atoms): 305 s on 8 vCPUs (AMD EPYC).", "rev-vdW-DF2 relaxation of a molecule in VASP, 2 runs (65 atoms): 2,947 to 6,049 s each on 16 vCPUs (AMD EPYC, Intel Xeon).", "rev-vdW-DF2 force constants of a molecule by finite differences in VASP, 6 runs (65 atoms): 5,230 to 7,981 s each on 16 vCPUs (AMD EPYC, Intel Xeon).", "single points on a molecule, up to r²SCAN+rVV10, in VASP (65 atoms): 1,983 s on 16 vCPUs (AMD EPYC).", "single points on a molecule, up to PBE0, in VASP (65 atoms): 2,118 s on 16 vCPUs (AMD EPYC)."]}